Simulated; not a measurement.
{"formula": "SmIrSi3", "space_group": "I4mm", "property": "Seebeck coefficient against doping and temperature", "of": {"carriers": "electrons"}, "method": {"name": "Boltzmann equation at a constant relaxation time, on r²SCAN's bands with spin–orbit coupling", "program": "VASP 6.6.1 and BoltzTraP2 26.3.1", "known_error": "In our tests on six undoped semimetals at 300 K, it had the wrong sign in four, and missed the measured coefficients by 9 to 177 μV/K. In later tests with our DFT code on ScAs and WSi₂, whose bands overlap by over 1 eV, it had the right signs, and missed their small coefficients by up to 7 μV/K. Our only test on a doped crystal whose bands overlap by over 0.1 eV in r²SCAN was Cu₃SbSe₄, which is really a semiconductor, and there it missed measured coefficients by up to 340 μV/K."}, "notes": ["The bands are VASP's, with its own PAW files, since our DFT code can't give spin–orbit coupling with the PAW files that we made to hold 4f in the core. So their gap without the coupling can differ from the ground state's.", "Each mass is that of one parabolic band with as many electrons and the same conductivity or Seebeck coefficient. Those are of the electrons alone, and count the undoped crystal's own among them.", "The values without an axis are for grains of all orientations side by side.", "While one sign of carrier conducts, the coefficient depends on how the relaxation time changes with energy, and not on its length. The second set of values has scattering in proportion to the density of states, which in doped crystals missed measurements by more, nearly always falling short, and sometimes had the wrong sign. Among undoped semimetals it had the measured sign in CoSi, NbP, NbAs, TaAs and ScAs, but on r²SCAN's bands not in Fe₂VAl.", "Doping only moves the Fermi level in the static crystal's bands, which is crude at 10²¹ per cm³. Phonon drag and polarons are left out, and whether the crystal can be so doped or so heated isn't calculated.", "The remaining notes are on the crystal's structure and ground state.", "Sm is calculated as trivalent, with its 4f electrons held in the core, so their moment and levels are left out. Its PAW file is pslibrary's, regenerated with an added f projector that was set by agreement with VASP.", "The ground state's values with spin–orbit coupling are our DFT code's without it, plus the changes that VASP finds in r²SCAN, since our DFT code can't add it with our PAW files that hold 4f electrons in the core."], "caution": "Some of these results are doubtful; see the notes after them.", "values": {"net_doping_per_cm3": [1e+18, 1e+19, 1e+20, 1e+21], "seebeck_coefficient_microvolt_per_K": {"300 K": [2, 2, 2, 0], "600 K": [4, 4, 4, 2], "900 K": [5, 5, 5, 3]}, "seebeck_coefficient_with_scattering_by_density_of_states_microvolt_per_K": {"300 K": [5, 5, 6, 7], "600 K": [12, 12, 12, 14], "900 K": [16, 16, 16, 17]}, "seebeck_coefficient_by_axis_microvolt_per_K": {"a": {"300 K": [1, 1, 1, -2], "600 K": [2, 2, 2, -1], "900 K": [2, 2, 2, -1]}, "c": {"300 K": [3, 3, 3, 3], "600 K": [8, 8, 8, 8], "900 K": [12, 12, 12, 13]}}, "conductivity_over_relaxation_time_1e18_per_ohm_m_s": {"300 K": [330, 330, 320, 320], "600 K": [330, 330, 330, 330], "900 K": [330, 330, 330, 330]}, "conductivity_over_relaxation_time_by_axis_1e18_per_ohm_m_s": {"a": {"300 K": [330, 330, 330, 330], "600 K": [340, 340, 340, 340], "900 K": [340, 340, 340, 340]}, "c": {"300 K": [310, 310, 310, 300], "600 K": [310, 310, 310, 300], "900 K": [320, 320, 310, 300]}}, "undoped_seebeck_coefficient_microvolt_per_K": {"300 K": 2, "600 K": 4, "900 K": 5}, "undoped_seebeck_coefficient_with_scattering_by_density_of_states_microvolt_per_K": {"300 K": 5, "600 K": 12, "900 K": 16}, "undoped_seebeck_coefficient_by_axis_microvolt_per_K": {"a": {"300 K": 1, "600 K": 2, "900 K": 2}, "c": {"300 K": 3, "600 K": 8, "900 K": 12}}, "undoped_conductivity_over_relaxation_time_1e18_per_ohm_m_s": {"300 K": 330, "600 K": 330, "900 K": 330}, "undoped_conductivity_over_relaxation_time_by_axis_1e18_per_ohm_m_s": {"a": {"300 K": 330, "600 K": 340, "900 K": 340}, "c": {"300 K": 310, "600 K": 310, "900 K": 320}}, "undoped_carriers_of_each_sign_per_cm3": {"300 K": 3.3e+21, "600 K": 3.4e+21, "900 K": 3.4e+21}, "fermi_level_above_the_conduction_band_bottom_eV": {"300 K": [1.31, 1.31, 1.32, 1.38], "600 K": [1.31, 1.31, 1.32, 1.38], "900 K": [1.31, 1.31, 1.31, 1.37]}, "conductivity_mass_in_electron_masses": {"300 K": [0.49, 0.49, 0.5, 0.53], "600 K": [0.5, 0.5, 0.5, 0.54], "900 K": [0.5, 0.5, 0.51, 0.54]}, "seebeck_mass_in_electron_masses": {"300 K": [0.63, 0.63, 0.64, 0.7], "600 K": [0.65, 0.65, 0.65, 0.69], "900 K": [0.66, 0.66, 0.67, 0.7]}, "highest_power_factor_over_relaxation_time_1e10_W_per_m_K2_s": {"300 K": 0.0002}, "doping_at_that_power_factor_per_cm3": {"300 K": 1e+21}, "seebeck_coefficient_at_that_power_factor_microvolt_per_K": {"300 K": 0}, "overlap_of_these_bands_eV": 1.93}, "structure": {"cell": {"a": 4.214, "c": 9.797}, "sites": [["Sm", "2a", 0, 0, 0], ["Ir", "2a", 0, 0, 0.3444], ["Si", "2a", 0, 0, 0.5836], ["Si", "4b", 0, 0.5, 0.2343]], "relaxed_in": "r²SCAN", "starting_structure": "a calculated one from the Materials Project"}, "ground_state": {"method": "r²SCAN", "program": "our DFT code", "energy_above_hull_meV_per_atom": 0, "magnetic_order_without_4f_moments": "none"}, "notes_on_the_results": {"notes": ["The undoped crystal's own electrons and holes change the coefficient by 10 μV/K or more up to 10²¹ per cm³ at 300 K, up to 10²¹ at 600 K and up to 10²¹ at 900 K, and the second set's often at heavier doping and lower temperature too. Those values, of which some even have their sign reversed, hang on the overlap, and on giving electrons and holes the same relaxation time. In our DFT code and without spin–orbit coupling, HSE06 gives these bands no gap.", "The bands have an overlap of 1.93 eV, against an overlap of 1.85 eV without spin–orbit coupling. A narrow gap or an overlap can change much with the method, and these results with it. The 4f electrons of Sm are held in the core. That leaves out their moments, which would scatter the carriers, and their levels, which may lie in the gap and trap them.", "Within 0.3 eV of their bottom, the conduction bands have minima at a point near k = (0.27, 0, 0) (4 valleys, in one spin–orbit branch). Here k is in the reciprocal axes of the conventional cell. Valleys with a barrier of under 15 meV between them count as one. Where the coupling parts the spins, a valley that is named for a point may lie beside it.", "BoltzTraP2 interpolated the bands from 819 k-points that symmetry leaves distinct, and misses further points in and around the overlap by about 4 meV.", "If the real crystal has a gap, even HSE06 may leave it too narrow or closed, since the structure was relaxed without one, which can move the bonds that set it.", "The undoped values hang on the overlap, and the coefficient above all on the assumption that electrons and holes have the same relaxation time.", "The highest power factor is sought among the dopings of 10¹⁷ to 10²¹ per cm³ that give the coefficient the carriers' own sign, and leave the Fermi level within 0.5 eV of the overlap. At 300 K it is still rising at one of those limits. At 600 and 900 K there is no such doping. At 300 K its coefficient is under 100 μV/K in size, so the carriers' own conduction of heat would leave a poor thermoelectric."]}, "run_times": {"this_property": ["VASP, r²SCAN single point, 2 runs (5 atoms): 29 s (75 k-points, light settings) and 56 s (512 k-points) on 4 vCPUs (AMD EPYC).", "VASP, r²SCAN single point with band energies (5 atoms, 512 k-points, bands at 128 k-points): 2.0 min on 4 vCPUs (AMD EPYC).", "VASP, r²SCAN+SOC single point with band energies, 4 runs (5 atoms, 600 k-points): from 12 min (bands at 60 k-points) to 21 min (bands at 273 k-points) on 16 vCPUs (AMD EPYC), summing to 64 min.", "BoltzTraP2, band interpolation and Boltzmann transport (5 atoms, 14 bands, 819 irreducible k-points): 48 s on 4 vCPUs (AMD EPYC).", "BoltzTraP2, band interpolation and search for valleys (5 atoms, 14 bands, 819 irreducible k-points): 39 s on 4 vCPUs (AMD EPYC).", "Together these used 17 vCPU-hours."]}}